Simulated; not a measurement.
{"formula": "Tl2HfI5Cl", "space_group": "I4mm", "property": "relaxed structure and formation energy", "method": {"name": "r²SCAN+rVV10", "program": "our DFT code"}, "notes": ["The values with spin–orbit coupling rest on a further run, with no atom moved. All the others leave it out. In our tests on six compounds, our DFT code and VASP differed by 0.01 eV per atom on average in the coupling's effect on the formation energy.", "The hull is built from a list of measured and predicted phases of these elements, in the same method. Most of those were relaxed by a learned potential and then loosely by DFT, which in a few left the potential's cell as it was.", "In our tests the cohesive energies of 22 transition metals missed by 0.4 eV per atom on average, and a compound carries its elements' errors in proportion.", "Without spin–orbit coupling, which lowers free atoms of Tl, Pb, Bi and Po, the cohesive energy is too high.", "A label such as I1 counts that element's sites, in the structure's order.", "The formation energy is relative to hcp Tl, hcp Hf, solid I₂ and Cl₂ molecules.", "Our list of phases has no other structure of this formula, so none was compared.", "The gap of a halide in r²SCAN+rVV10 is typically 25 to 35% too narrow, by our tests.", "With spin–orbit coupling a gap in r²SCAN+rVV10 is usually too narrow, so it needn't be nearer the real one than the gap without."], "caution": "Some of these results are doubtful; see the notes after them.", "structure": {"cell": {"a": 8.081, "c": 10.453}, "sites": [["Tl", "4b", 0, 0.5, 0], ["Hf", "2a", 0, 0, 0.2332], ["I", "2a", 0, 0, 0.9651], ["I", "8c", 0.2488, 0.2488, 0.2227], ["Cl", "2a", 0, 0, 0.4619]], "relaxed_in": "r²SCAN+rVV10", "before_relaxation": {"source": "a calculated one from the Alexandria database", "space_group": "I4mm", "cell": {"a": 8.247, "c": 11.736}, "sites": [["Tl", "4b", 0, 0.5, 0], ["Hf", "2a", 0, 0, 0.1738], ["I", "2a", 0, 0, 0.9307], ["I", "8c", 0.2467, 0.2467, 0.1687], ["Cl", "2a", 0, 0, 0.3773]]}}, "values": {"formation_energy_eV_per_atom": -1.036, "energy_above_hull_meV_per_atom": 46, "cohesive_energy_eV_per_atom": 3.26, "band_gap_eV": 1.92, "gap_is_direct": false, "least_direct_gap_eV": 1.97, "density_g_per_cm3": 6.12, "volume_Å3_per_atom": 37.92, "magnetic_order": "none", "formation_energy_with_spin_orbit_eV_per_atom": -0.985, "band_gap_with_spin_orbit_eV": 1.74, "least_direct_gap_with_spin_orbit_eV": 1.74, "dimensions_of_bonding": 3, "is_polar": true, "nearest_neighbours_Å": {"Hf–Cl": 2.39, "Hf–I": 2.8, "Tl–I": 3.69}, "neighbours": {"Tl": "10 I (4 at 3.69, 2 at 4.06 and 4 at 4.07 Å)", "Hf": "1 Cl at 2.39 Å and 5 I (1 at 2.80 and 4 at 2.85 Å) [HfClI₅ octahedron]", "I1": "1 Hf at 2.80 Å and 4 Tl at 4.06 Å", "I2": "1 Hf at 2.85 Å and 4 Tl (2 at 3.69 and 2 at 4.07 Å)", "Cl": "1 Hf at 2.39 Å"}, "shortest_distances_of_other_pairs_Å": {"Tl–Cl": 4.06}, "lowest_mixture_of_other_formulas": [{"formula": "Tl2HfI6", "space_group": "P2_1/c", "share_of_atoms": 0.833, "formation_energy_eV_per_atom": -0.931, "structure_is_from": "Alexandria"}, {"formula": "Tl2HfCl6", "space_group": "P2_1/c", "share_of_atoms": 0.167, "formation_energy_eV_per_atom": -1.836, "structure_is_from": "Alexandria"}], "energy_above_that_mixture_meV_per_atom": 46}, "notes_on_the_results": {"notes": ["DFT reaches this structure both by itself and after a learned potential has taken the relaxation's first steps. No distortion of lower symmetry was looked for, except any that an order of spins or orbitals brings, so the crystal may be unstable against one.", "The crystal's relaxation moved far from the starting structure.", "Through its 10 I, Tl shares faces with 6 Tl and 2 Hf, edges with 2 Hf, and corners with 10 Tl. Through its 5 I and 1 Cl, Hf shares faces with 4 Tl, and edges with 4 Tl.", "The crystal's strongest bonds, judged by their lengths, formed layers before its relaxation, and now form a three-dimensional network. A bond that joins them, Tl–I, has shortened from 4.86 to 4.07 Å.", "No moments survive from a start with parallel spins.", "The band gap is indirect, from the zone-boundary point k = (0.5, 0.5, 0) to Γ. The least direct gap lies at Γ. Here k is in the reciprocal axes of the conventional cell."], "on_the_method": {"known_error": "On compounds with a large volume per atom in our tests, it missed measured formation enthalpies by 0.06 eV per atom and volumes by 1.7% on average. Its competing phases and elements may have used any of our builds. Put on one zero, their energies agreed within 0.13 meV per atom in nine of ten, but about one magnetic run in fifty ended in another state."}}, "run_times": {"relaxation_and_ground_state": ["The learned potential PET-MAD, first guess at the structure, which DFT may not use (9 atoms): 9 s on 4 vCPUs (AMD EPYC).", "Our DFT code, r²SCAN+rVV10 single point, 3 runs (9 atoms): from 15 s (16 k-points) to 25 s (3×3×3 k-mesh, spin-polarised) on 4 vCPUs (Intel Xeon), summing to 64 s.", "Our DFT code, r²SCAN+rVV10 relaxation, 4 runs (9 atoms): from 18 s (16 k-points, 3 steps) to 39 s (3×3×3 k-mesh, 8 steps) on 4 vCPUs (Intel Xeon), summing to 1.8 min.", "Our DFT code, r²SCAN+rVV10 relaxation (9 atoms, 5×5×5 k-mesh, 2 steps): 13 s on 16 vCPUs (Intel Xeon).", "Our DFT code, r²SCAN+rVV10 single point with band energies, 4 runs (9 atoms, 3×3×3 k-mesh): from 19 s (bands at 5 k-points) to 36 s (bands at 30 k-points) on 4 vCPUs (Intel Xeon), summing to 1.7 min.", "Our DFT code, r²SCAN+rVV10+SOC single point with band energies, 2 runs (9 atoms, 16 k-points): 9 s (with a search for the band edges over many further k-points) and 17 s (bands at 10 k-points) on 16 vCPUs.", "Together these used 29 vCPU-minutes."]}}